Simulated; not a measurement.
{"formula": "MgVO3", "space_group": "Cmcm", "property": "band gap", "method": {"name": "HSE06, without phonons or spin–orbit coupling", "program": "dft", "known_error": "In our tests on seven magnetic oxides of Ti or V, HSE06's gap was 0.9 to 2.2 eV wider than the measured one."}, "notes": ["Whether the gap is direct is judged in the zone of the magnetic cell, which is twice as large as the crystal's primitive cell and folds its bands.", "Excitations within a partly filled d shell can absorb light far below this gap.", "The remaining notes are on the crystal's structure and ground state.", "r²SCAN+U can choose the wrong magnetic order, or give one to a crystal that really has none.", "A U can give moments to a compound with one d electron that really has none, as it does the metal SrVO₃, and VO₂, whose ions really pair."], "caution": "The crystal's structure or ground state is in some doubt; see the notes after the results.", "values": {"band_gap_eV": 4.2, "gap_type": "indirect", "least_direct_gap_eV": 4.25, "sizes_of_the_largest_moments_within_atomic_spheres_μB": {"V": 0.72}}, "structure": {"cell": {"a": 5.258, "b": 10.106, "c": 5.228}, "sites": [["Mg", "4c", 0, 0.0744, 0.25], ["V", "4c", 0, 0.4294, 0.25], ["O", "4c", 0, 0.2662, 0.25], ["O", "8e", 0.2623, 0, 0]], "relaxed_in": "r²SCAN+U (U = 1 eV on V)", "starting_structure": "a calculated one from the Materials Project"}, "ground_state": {"method": "r²SCAN+U", "program": "dft", "energy_above_hull_meV_per_atom": 0, "band_gap_eV": 2.53, "magnetic_order": "antiferromagnetic", "kind_of_order_is_decided_in_this_method": false}, "notes_on_the_results": {"notes": ["The remaining notes are on the crystal's structure and ground state.", "The magnetic order is undecided, since the lowest states are too close to rank with confidence.", "The gap depends on the order: in r²SCAN+U and on the same k-points, another state, with a net moment of 1.0 μB per formula unit, has a gap that is 0.14 eV narrower."]}, "run_times": {"this_property": ["HSE06 single point with band energies (20 atoms, 24 k-points, bands at 3 k-points, spin-polarised): 36 s on 16 vCPUs (Intel Xeon)."]}}